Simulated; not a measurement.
{"formula": "WMo2Se4S2", "space_group": "P3m1", "property": "orbital make-up of the electronic states", "method": {"name": "r²SCAN+rVV10, with Löwdin's projections of the states", "program": "our DFT code", "known_error": "In our tests on 61 crystals, our DFT code and VASP agreed within 0.05 eV on a centre and 1 point on a share nine times in ten, but another choice of orbitals often changes a share by 10 to 60% of itself, and typically moves a centre by 0.1 eV, or by 0.3 for an early metal's d and 0.7 for a metal's p."}, "notes": ["Our DFT code projects the states on free atoms' orbitals, made orthogonal by Löwdin's method, and our own script averages over energy, so counts and shares are approximate.", "A shell's centre is the mean energy of the middle 80% of its filled states, over all its element's atoms, and its marks are the means around their 10% and 90% points. Its count includes its share of the bonds, so a formally empty shell has one too.", "Energies are from the valence-band top, and states are counted down to −17 eV. A shell may have gaps between its marks, so its centre is a mean and needn't be a level. Weight in a distant band can pull a mark far out, and the centre too.", "The shares of the highest filled and the lowest empty state are means over any states that are degenerate with them. Those within 0.3 eV can differ, since a flatter band nearby can outweigh that state.", "The rest of the states lies in shells that aren't named, such as most elements' outer s, or in no orbital, as between the atoms. Most metals' empty p shells aren't projected on, so their neighbours' counts and shares take in part of that weight.", "These states are calculated without spin–orbit coupling, which would split Se 4p and W 5d."], "caution": "The crystal's structure or ground state is in some doubt; see the notes after the results.", "structure": {"cell": {"a": 3.255, "c": 19.965}, "sites": [["W", "1a", 0, 0, 0], ["Mo", "1a", 0, 0, 0.3498], ["Mo", "1b", "1/3", "2/3", 0.6801], ["Se", "1a", 0, 0, 0.5962], ["Se", "1a", 0, 0, 0.7639], ["Se", "1b", "1/3", "2/3", 0.2659], ["Se", "1b", "1/3", "2/3", 0.4337], ["S", "1b", "1/3", "2/3", 0.0769], ["S", "1b", "1/3", "2/3", 0.9231]], "relaxed_in": "r²SCAN+rVV10", "starting_structure": "a calculated one from the Alexandria database"}, "values": {"filled_shells": {"W 5d": {"electrons_per_atom": 4.9, "centre_eV": -3.93, "lower_mark_eV": null, "upper_mark_eV": -1.3}, "Mo 4d": {"electrons_per_atom": 5.2, "centre_eV": -2.89, "lower_mark_eV": -7.5, "upper_mark_eV": -0.7}, "Se 4p": {"electrons_per_atom": 4.2, "centre_eV": -3.41, "lower_mark_eV": -5.7, "upper_mark_eV": -1.2}, "S 3p": {"electrons_per_atom": 4.3, "centre_eV": -4.24, "lower_mark_eV": -6.6, "upper_mark_eV": -2.1}}, "shares_within_0.3_eV_of_the_valence_band_top_percent": {"Mo 4d": 53, "Se 4p": 22, "W 5d": 13, "S 3p": 7, "the rest": 5}, "shares_within_0.3_eV_of_the_conduction_band_bottom_percent": {"W 5d": 82, "S 3p": 7, "the rest": 10}, "shares_of_the_highest_filled_state_percent": {"Mo 4d": 38, "W 5d": 24, "Se 4p": 19, "S 3p": 12, "the rest": 7}, "shares_of_the_lowest_empty_state_percent": {"W 5d": 83, "S 3p": 6, "the rest": 11}}, "ground_state": {"method": "r²SCAN+rVV10", "program": "our DFT code", "energy_above_hull_meV_per_atom": 21, "magnetic_order": "none"}, "notes_on_the_results": {"notes": ["Part of W 5d lies far down, among the s bands, which pull its lower mark down to −9.4 eV, so that isn't given as a value.", "The remaining notes are on the crystal's structure and ground state.", "At its size, the gap in r²SCAN+rVV10 is typically 20 to 40% too narrow, by our tests, and can be under half the real one."]}, "run_times": {"this_property": ["Our DFT code, r²SCAN+rVV10 single point with density of states (9 atoms, 300 k-points, 1,200-point k-mesh for the density of states): 24 s on 16 vCPUs (AMD EPYC)."]}}